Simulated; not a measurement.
{"material": "amorphous SiO₂/largely crystalline HfO₂ with an oxide layer of 75% Ce and 25% Gd", "family": "dipole layers between amorphous silica and largely crystalline hafnia", "design": {"dopant": "Ce", "codopant": "Gd", "share": 25}, "added_cations_1e14_per_cm2": {"Ce": 5.44, "Gd": 1.81}, "method": "Learned potentials made this structure. NEP89 quenched the two films, and PET-MAD relaxed them, and then, with every mass set to 25 u, melted the middle of the stack at 5000 K, held it at 3200 K for 4.5 ps, cooled it to 1400 K in 9 ps and then to 100 K, and relaxed it. r²SCAN in VASP at 420 eV (PAW, Γ point, dipole correction) then relaxed it for up to 12 steps, towards 0.12 eV/Å. Atoms tagged 0 stayed where the potentials put them, and those tagged 2 moved as one body. A threshold shift is the vacuum step of a blank, which is the same stack with a layer of HfO₂, less this stack's. The learned potential is poor for open 4f shells, so it melted Y in place of Gd, and only the DFT relaxation tells the two apart. There Gd is trivalent, with its 4f electrons held in the core, so their levels are left out of the gap. Our DFT code has no PAW file of Eu, Gd or Yb with 4f in the core, so VASP calculated these cells. The undoped ones are our DFT code's.", "check_against_measurements": "This method missed its check: for six elements, differences between mean shifts were 0.32 V off, where 0.25 was allowed and predicting no change gives 0.44. That supports a large change's direction, and not its size. The other quantities are unchecked. No measured shift was compared for Ce. Measured with Gd alone, in other stacks: about −0.35 V from a cap of unknown dose, though +0.11 V without the gate's silicon overlayer (Caraveo-Frescas et al., Applied Physics Letters, 2012).", "limits": "There is no silicon channel, gate metal or fixed charge, and the layer was put at the interface by hand. The potentials have no explicit long-range electrostatics. PET-MAD's energies favour large dipoles more than r²SCAN's do, so it probably exaggerates differences between layers. The slab's free faces can set its gap. The melt's height is fixed by an assumed volume for each oxide, which the added thickness mostly repeats.", "note": "This is one small glass. Its step scatters from glass to glass by 0.6 to 1.2 V, depending on the layer, so only the mean of many is a prediction. A state's shares are of its weight inside VASP's PAW spheres, and another division would give other shares.", "zero_of_the_shifts": "The blank only adds HfO₂ to HfO₂, which should shift nothing, yet its vacuum step lies 0.26 ± 0.05 V from that of the stack with no layer, for an unknown cause. So the zero of these shifts is unsure by about that much, and those from the blank were mostly more negative than the measured ones.", "threshold_shift_of_all_cells_V": {"mean": -0.508, "standard_error": 0.065, "cells": 121, "mean_from_the_stack_with_no_layer": -0.233}, "r2SCAN": {"vacuum_step_hafnia_less_silica_eV": -0.651, "slab_gap_eV": 1.138, "highest_filled_state_shares": {"O": 0.94, "Si": 0.0, "Hf": 0.05, "Ce": 0.01, "Gd": 0.0}, "lowest_empty_state_shares": {"O": 0.01, "Si": 0.0, "Hf": 0.0, "Ce": 0.99, "Gd": 0.0}, "threshold_shift_V": -0.639, "largest_force_left_eV_per_angstrom": 0.659, "dopants": {"Ce": {"effective_coordination_number": 4.7, "oxygen_bond_angstrom": 2.226, "share_of_its_oxygens_on_Si": 0.25, "share_of_its_oxygens_on_Hf": 0.67}, "Gd": {"effective_coordination_number": 5.54, "oxygen_bond_angstrom": 2.331, "share_of_its_oxygens_on_Si": 0.42, "share_of_its_oxygens_on_Hf": 0.5}}, "Si_O_Si_bridges": 44, "oxygens_on_one_Si": 8, "O_O_bonds": 0}, "structure_from_the_learned_potentials": {"cell_angstrom": [10.5, 10.5, 29.0], "elements": "O O O Si O Si Si Si Si O O O Si O O Si O O Si O Si O O Si O Si O Si O Si O O O O O Si O O Si O Si O O O O O O Si O O O O O O O Si O Si Si Si Si O Si O O O O O Si O O O O Hf O Hf Hf O O O O O O O O O Hf Hf O O O Hf O Hf O O O O Hf O Hf O O O Hf O Hf Hf O O O O Hf Hf Hf O Hf Hf O Hf O O O Hf Hf Hf O O O Hf O Hf O O O O O O O O Hf O O O Ce O O Gd O Ce Ce O Ce Ce O O O O Ce O O O O O Gd O O", "tags": "10100111100101111100001100001000111111010101001000010001111010110101010022122122122221112121112222212211211121221221111211112212122111212111122211111111111111111111111", "positions_angstrom": [[0.539, 4.143, 10.087], [8.64, 5.703, 7.431], [1.925, 9.725, 8.99], [5.654, 4.928, 6.621], [6.681, 10.021, 8.73], [5.939, 0.917, 9.036], [3.451, 5.371, 11.428], [1.097, 6.957, 11.779], [1.638, 4.806, 9.122], [6.353, 4.644, 8.067], [8.553, 8.902, 7.312], [4.09, 4.028, 12.093], [1.719, 0.686, 8.412], [5.922, 0.923, 12.551], [7.637, 6.632, 12.281], [9.309, 10.367, 11.192], [4.67, 0.54, 9.992], [0.202, 0.577, 11.475], [2.967, 1.622, 5.842], [2.766, 3.223, 5.532], [8.082, 9.222, 8.81], [2.188, 3.916, 7.9], [7.942, 7.901, 9.776], [1.643, 1.259, 11.242], [8.873, 7.211, 5.284], [7.969, 4.474, 8.278], [9.904, 9.843, 5.272], [2.728, 4.519, 6.485], [4.606, 8.016, 16.008], [0.227, 0.651, 5.812], [0.451, 7.987, 6.653], [4.494, 1.259, 5.349], [8.364, 1.043, 11.893], [9.084, 10.246, 9.596], [8.485, 4.632, 9.812], [2.614, 8.311, 9.292], [1.661, 1.693, 9.678], [6.801, 9.124, 11.715], [8.563, 2.838, 5.89], [2.695, 0.094, 11.517], [8.208, 5.837, 5.86], [6.756, 1.896, 10.05], [2.876, 1.287, 7.437], [4.5, 9.371, 12.544], [8.455, 3.114, 7.503], [5.592, 3.574, 5.756], [3.022, 5.226, 9.873], [9.53, 8.482, 6.099], [0.432, 0.506, 7.428], [6.58, 5.996, 5.813], [1.726, 0.815, 5.15], [1.703, 7.624, 10.434], [4.114, 5.325, 6.746], [0.811, 6.047, 8.439], [7.326, 1.817, 5.474], [7.922, 7.967, 11.439], [6.484, 9.449, 14.427], [4.057, 9.913, 11.014], [6.045, 9.837, 12.968], [1.43, 6.865, 7.187], [6.917, 1.879, 11.684], [1.761, 5.754, 6.036], [9.757, 4.827, 10.835], [9.566, 4.127, 12.263], [8.563, 4.352, 5.204], [1.314, 7.835, 13.097], [5.712, 1.647, 7.588], [4.009, 8.617, 10.033], [5.797, 2.002, 6.017], [9.255, 8.886, 11.84], [2.737, 7.598, 7.818], [9.898, 2.016, 5.508], [8.208, 3.097, 22.036], [9.682, 10.096, 23.421], [4.0, 5.804, 17.297], [9.684, 3.096, 23.421], [1.845, 8.346, 22.318], [6.648, 8.363, 20.248], [0.478, 4.844, 23.788], [2.958, 6.596, 22.033], [0.954, 3.788, 14.852], [5.679, 6.598, 21.839], [8.537, 1.348, 23.849], [3.286, 4.846, 23.847], [8.206, 6.6, 22.037], [6.4, 3.641, 17.794], [5.364, 3.012, 19.631], [3.198, 8.036, 17.461], [0.477, 8.347, 23.791], [1.136, 3.52, 18.146], [5.678, 10.097, 21.84], [5.211, 9.874, 19.567], [1.6, 4.816, 20.269], [0.422, 6.676, 19.754], [0.431, 3.096, 21.833], [5.726, 1.346, 23.796], [2.96, 3.097, 22.032], [8.537, 8.349, 23.85], [4.432, 3.095, 23.423], [4.315, 1.23, 19.765], [7.095, 1.348, 22.325], [3.284, 1.347, 23.846], [8.688, 7.473, 15.285], [6.656, 5.372, 14.996], [7.096, 4.848, 22.323], [9.419, 5.085, 16.777], [5.754, 6.601, 19.719], [0.109, 9.776, 19.788], [0.429, 10.095, 21.834], [4.39, 4.902, 19.862], [0.429, 6.597, 21.834], [8.538, 4.849, 23.848], [5.297, 4.656, 16.275], [7.093, 8.348, 22.326], [1.847, 4.845, 22.318], [1.586, 1.526, 20.051], [2.803, 4.786, 18.609], [2.617, 1.222, 18.299], [9.621, 5.056, 19.703], [4.429, 10.096, 23.424], [1.576, 8.372, 20.287], [1.1, 10.049, 18.117], [6.938, 4.817, 20.154], [8.099, 4.889, 18.366], [1.846, 1.347, 22.317], [9.682, 6.597, 23.42], [9.603, 8.122, 19.492], [5.726, 4.846, 23.793], [10.496, 0.469, 14.149], [4.429, 6.595, 23.423], [5.681, 3.096, 21.839], [10.401, 3.161, 16.516], [4.478, 3.178, 15.295], [9.054, 3.041, 18.31], [3.284, 8.346, 23.845], [4.341, 7.942, 19.231], [0.477, 1.348, 23.788], [6.838, 1.516, 20.014], [6.837, 6.482, 17.944], [8.816, 9.642, 17.136], [0.035, 3.042, 19.783], [2.957, 10.097, 22.034], [8.206, 10.098, 22.037], [5.725, 8.346, 23.798], [3.318, 7.682, 14.173], [3.761, 3.027, 18.144], [1.54, 1.541, 16.536], [6.953, 8.458, 16.358], [2.03, 8.426, 15.809], [8.955, 5.673, 14.639], [8.028, 0.975, 18.119], [9.593, 1.057, 19.718], [2.897, 3.602, 13.991], [9.941, 2.293, 13.372], [6.338, 10.036, 17.955], [6.951, 3.321, 12.308], [3.634, 9.99, 18.046], [3.912, 5.62, 14.497], [0.218, 10.139, 16.07], [1.759, 6.603, 18.222], [2.003, 5.603, 12.197], [1.678, 2.394, 12.382], [9.388, 1.457, 16.385], [10.156, 6.365, 11.27], [6.004, 5.19, 12.832], [4.476, 6.525, 11.867], [8.933, 3.468, 14.833]]}, "structure_after_r2SCAN": {"cell_angstrom": [10.5, 10.5, 29.0], "elements": "O O O Si O Si Si Si Si O O O Si O O Si O O Si O Si O O Si O Si O Si O Si O O O O O Si O O Si O Si O O O O O O Si O O O O O O O Si O Si Si Si Si O Si O O O O O Si O O O O Hf O Hf Hf O O O O O O O O O Hf Hf O O O Hf O Hf O O O O Hf O Hf O O O Hf O Hf Hf O O O O Hf Hf Hf O Hf Hf O Hf O O O Hf Hf Hf O O O Hf O Hf O O O O O O O O Hf O O O Ce O O Gd O Ce Ce O Ce Ce O O O O Ce O O O O O Gd O O", "tags": "10100111100101111100001100001000111111010101001000010001111010110101010022122122122221112121112222212211211121221221111211112212122111212111122211111111111111111111111", "positions_angstrom": [[0.552, 4.112, 10.007], [8.64, 5.703, 7.431], [1.949, 9.728, 8.975], [5.654, 4.928, 6.621], [6.681, 10.021, 8.73], [5.9, 0.9, 9.012], [3.437, 5.372, 11.507], [0.993, 6.954, 11.726], [1.673, 4.817, 9.118], [6.353, 4.644, 8.067], [8.553, 8.902, 7.312], [3.984, 4.022, 12.243], [1.719, 0.686, 8.412], [5.816, 0.88, 12.439], [7.685, 6.624, 12.34], [9.321, 10.35, 11.167], [4.606, 0.517, 9.93], [0.143, 0.668, 11.402], [2.967, 1.622, 5.842], [2.766, 3.223, 5.532], [8.082, 9.222, 8.81], [2.188, 3.916, 7.9], [7.906, 7.894, 9.776], [1.594, 1.338, 11.285], [8.873, 7.211, 5.284], [7.969, 4.474, 8.278], [9.904, 9.843, 5.272], [2.728, 4.519, 6.485], [4.207, 8.318, 15.886], [0.227, 0.651, 5.812], [0.451, 7.987, 6.653], [4.494, 1.259, 5.349], [8.278, 0.936, 11.85], [9.109, 10.22, 9.57], [8.438, 4.618, 9.799], [2.595, 8.304, 9.29], [1.683, 1.698, 9.689], [6.728, 9.035, 11.761], [8.563, 2.838, 5.89], [2.64, 0.137, 11.54], [8.208, 5.837, 5.86], [6.686, 1.911, 10.024], [2.876, 1.287, 7.437], [4.404, 9.361, 12.52], [8.455, 3.114, 7.503], [5.592, 3.574, 5.756], [3.033, 5.235, 9.927], [9.53, 8.482, 6.099], [0.432, 0.506, 7.428], [6.58, 5.996, 5.813], [1.726, 0.815, 5.15], [1.645, 7.668, 10.436], [4.114, 5.325, 6.746], [0.811, 6.047, 8.439], [7.326, 1.817, 5.474], [7.892, 7.944, 11.432], [6.352, 9.573, 14.419], [3.979, 9.94, 10.988], [5.938, 9.821, 12.935], [1.43, 6.865, 7.187], [6.878, 1.801, 11.633], [1.761, 5.754, 6.036], [9.762, 4.785, 10.718], [9.576, 3.969, 12.055], [8.563, 4.352, 5.204], [0.98, 7.804, 13.089], [5.712, 1.647, 7.588], [3.973, 8.59, 10.07], [5.797, 2.002, 6.017], [9.219, 8.873, 11.822], [2.737, 7.598, 7.818], [9.898, 2.016, 5.508], [7.549, 3.564, 21.602], [9.023, 10.563, 22.986], [3.78, 6.504, 17.595], [9.025, 3.563, 22.987], [1.186, 8.813, 21.883], [6.073, 8.777, 19.776], [-0.181, 5.311, 23.354], [2.299, 7.063, 21.599], [0.773, 4.355, 14.75], [5.02, 7.065, 21.405], [7.878, 1.814, 23.415], [2.627, 5.313, 23.413], [7.547, 7.066, 21.603], [5.915, 4.155, 17.505], [4.795, 3.502, 19.25], [2.731, 8.481, 17.313], [-0.182, 8.814, 23.357], [0.669, 3.922, 17.826], [5.019, 10.563, 21.406], [4.711, 10.394, 19.217], [1.007, 5.293, 19.856], [-0.175, 7.069, 19.337], [-0.228, 3.562, 21.399], [5.067, 1.813, 23.362], [2.301, 3.563, 21.598], [7.878, 8.815, 23.415], [3.773, 3.562, 22.989], [3.754, 1.742, 19.348], [6.436, 1.814, 21.89], [2.626, 1.814, 23.412], [8.903, 8.292, 15.437], [6.454, 6.22, 14.962], [6.438, 5.314, 21.889], [9.09, 5.776, 16.697], [5.038, 7.025, 19.31], [-0.677, 10.152, 19.261], [-0.23, 10.562, 21.4], [3.737, 5.234, 19.69], [-0.23, 7.064, 21.4], [7.879, 5.316, 23.414], [4.973, 5.554, 16.113], [6.434, 8.815, 21.892], [1.188, 5.312, 21.883], [1.052, 2.05, 19.678], [2.276, 5.233, 18.329], [2.114, 1.691, 17.983], [9.035, 5.37, 19.474], [3.77, 10.563, 22.99], [0.814, 8.806, 19.836], [0.638, 10.536, 17.835], [6.311, 5.33, 19.762], [7.602, 5.32, 18.094], [1.187, 1.814, 21.883], [9.023, 7.064, 22.986], [8.921, 8.372, 19.024], [5.068, 5.313, 23.359], [10.221, 0.479, 13.855], [3.771, 7.062, 22.989], [5.022, 3.562, 21.405], [10.04, 3.567, 16.189], [4.799, 3.915, 14.829], [8.585, 3.519, 17.774], [2.625, 8.813, 23.411], [3.697, 8.565, 19.139], [-0.182, 1.814, 23.354], [6.26, 1.968, 19.596], [6.317, 6.853, 17.556], [8.533, 10.269, 17.345], [-0.522, 3.444, 19.403], [2.298, 10.564, 21.599], [7.547, 10.564, 21.602], [5.066, 8.813, 23.364], [3.016, 7.936, 14.117], [3.248, 3.551, 17.69], [1.157, 2.003, 16.122], [6.796, 8.774, 16.418], [1.659, 8.818, 15.6], [8.945, 6.405, 14.653], [7.433, 1.586, 17.686], [9.014, 1.582, 19.291], [2.707, 3.717, 14.175], [9.594, 2.405, 13.35], [5.873, 10.533, 17.584], [7.068, 3.174, 12.383], [3.178, 10.479, 17.669], [3.28, 5.931, 14.946], [-0.215, 10.343, 15.793], [1.272, 7.018, 17.85], [1.971, 5.686, 12.195], [1.587, 2.421, 12.484], [9.037, 1.868, 15.704], [10.107, 6.315, 11.17], [6.047, 5.022, 12.995], [4.52, 6.451, 12.011], [8.736, 4.234, 14.628]]}, "run_times": ["melt and quench of 2 cells with the learned potential PET-MAD, 64 runs (167 atoms): 2,707 to 6,148 s each on 4 vCPUs (AMD EPYC, Intel Xeon).", "r²SCAN relaxation in VASP, 127 runs (167 atoms): 1,610 to 22,745 s each on 16 vCPUs (AMD EPYC, Intel Xeon).", "HSE06 single point in VASP, 4 runs (167 atoms): 1,684 to 2,945 s each on 16 vCPUs (AMD EPYC, Intel Xeon).", "r²SCAN relaxation in VASP, with no result as it passed its time limit: 24,004 s on 16 vCPUs (Intel Xeon)."]}